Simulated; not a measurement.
{"material": "MoSSe on WTeSe", "family": "stacked monolayers of transition-metal dichalcogenides", "design": {"first": "WTeSe", "second": "MoSSe"}, "what": "The band offsets of one monolayer on another. The barrier for an electron is the second sheet's conduction edge less the first's, and for a hole the first's valence edge less the second's. Where a sheet's two faces are of different elements, the one named last faces the other sheet. A polar sheet's free structure may be given either way up. No sheet's stability was tested. Structures are Cartesian, in Å.", "method": "Each free sheet is relaxed in r²SCAN+rVV10 within its structure type, after a rough relaxation in PBEsol. Its band edges against the vacuum are HSE06's, with r²SCAN's shift by spin–orbit coupling. A slightly strained common cell, relaxed in r²SCAN+rVV10, adds the dipole that joining makes. It stands for a twisted or incommensurate stack, on which the spacing and binding depend. The sheets' mixing of states and screening of each other are left out, as are excitons, and an alloy is one ordered cell. All is in VASP, without spin polarisation.", "check_against_measurements": {"summary": "Five measured barriers for electrons, all between dichalcogenides of Mo, W or Pt, were missed by 0.07 eV on average, and the difference between two that share a sheet by 0.13 eV, against 0.29 for predicting no change. Three are differences of excitons' energies that neglect their binding, so are probably too small (Baranowski 2017, Catanzaro 2023, Zhao 2024), one is converted from a valence offset (Li 2021, with Goryca 2019's gaps), and the only one from tunnelling spectra was missed by 0.26 eV (Zhang 2025). No polar sheet, no sheet of Zr, Hf or Pd, and no gap or binding energy was checked.", "properties": {"barrier for electrons": {"bar": "missed, with only five measured junctions and four independent changes, where it asks for six of each (their error in a change was 0.13 eV, against 0.29 for predicting none)", "least_change_taken_as_resolved": "0.3 eV"}}, "failed": {"barrier for holes": "an error in a change of 1.12 eV, against a bar of 0.35 and 1.07 for predicting no change, mostly through three doubtful measurements among nine"}}, "caution": "Some of these results are doubtful; see the notes after them.", "first": {"name": "WTeSe", "formula": "WTeSe", "structure_type": "trigonal prisms, like MoS₂", "edges_against_the_facing_vacuum_eV": {"r2SCAN": {"valence": -5.487, "conduction": -4.011}, "HSE06": {"valence": -5.675, "conduction": -3.876}, "HSE06_with_spin_orbit_shift": {"valence": -5.42, "conduction": -3.926}}, "edges_in_this_cell's_zone": ["K", "K"], "gap_eV": 1.493, "least_direct_gap_eV": 1.493, "vacuum_rise_from_far_to_facing_side_eV": 0.772, "before_relaxing": {"symbols": ["Se", "W", "Te"], "cell": [[3.3667, 0.0, 0.0], [-1.68335, 2.915648, 0.0], [0.0, 0.0, 17.626594]], "positions": [[-0.0, 1.943765, 7.0], [0.0, 0.0, 8.681272], [-0.0, 1.943765, 10.626594]]}, "relaxed": {"symbols": ["Se", "W", "Te"], "cell": [[3.420132, 0.0, 0.0], [-1.710066, 2.961921, 0.0], [0.0, 0.0, 17.471381]], "positions": [[-0.0, 1.974614, 7.0], [-0.0, 0.0, 8.614194], [-0.0, 1.974614, 10.471381]]}}, "second": {"name": "MoSSe", "formula": "MoSeS", "structure_type": "trigonal prisms, like MoS₂", "edges_against_the_facing_vacuum_eV": {"r2SCAN": {"valence": -5.475, "conduction": -3.816}, "HSE06": {"valence": -5.696, "conduction": -3.662}, "HSE06_with_spin_orbit_shift": {"valence": -5.606, "conduction": -3.668}}, "edges_in_this_cell's_zone": ["K", "K"], "gap_eV": 1.938, "least_direct_gap_eV": 1.938, "vacuum_rise_from_far_to_facing_side_eV": -0.748, "before_relaxing": {"symbols": ["S", "Mo", "Se"], "cell": [[3.1571, 0.0, 0.0], [-1.57855, 2.734129, 0.0], [0.0, 0.0, 17.374148]], "positions": [[-0.0, 1.822753, 7.0], [0.0, 0.0, 8.576602], [-0.0, 1.822753, 10.374148]]}, "relaxed": {"symbols": ["S", "Mo", "Se"], "cell": [[3.239897, 0.0, 0.0], [-1.619949, 2.805833, 0.0], [0.0, 0.0, 17.215508]], "positions": [[-0.0, 1.870555, 7.0], [-0.0, 0.0, 8.522285], [-0.0, 1.870555, 10.215508]]}}, "alignment": "type I, with both carriers lowest in WTeSe", "barriers_from_first_into_second_eV": {"electron": 0.249, "hole": 0.196}, "stack": {"principal_strains": [[-0.007, -0.007], [0.0071, 0.0071]], "spacing_A": 3.535, "rigid_binding_meV_per_A2": 17.6, "rise_of_second_sheet_by_the_dipole_eV": -0.01, "before_relaxing": {"symbols": ["Se", "W", "Te", "Se", "W", "Te", "Se", "W", "Te", "Se", "W", "Te", "Se", "W", "Te", "Se", "W", "Te", "Se", "W", "Te", "Se", "W", "Te", "Se", "W", "Te", "Se", "W", "Te", "Se", "W", "Te", "Se", "W", "Te", "S", "Mo", "Se", "S", "Mo", "Se", "S", "Mo", "Se", "S", "Mo", "Se", "S", "Mo", "Se", "S", "Mo", "Se", "S", "Mo", "Se", "S", "Mo", "Se", "S", "Mo", "Se", "S", "Mo", "Se", "S", "Mo", "Se", "S", "Mo", "Se", "S", "Mo", "Se"], "cell": [[11.764942, 0.0, 0.0], [-5.882471, 10.18874, 0.0], [0.0, 0.0, 23.962889]], "positions": [[-0.980412, 8.490616, 10.471381], [-2.941236, 8.490616, 8.857187], [-0.980412, 8.490616, 7.0], [-0.980412, 5.09437, 10.471381], [-2.941236, 5.09437, 8.857187], [-0.980412, 5.09437, 7.0], [1.960824, 6.792493, 10.471381], [-0.0, 6.792493, 8.857187], [1.960824, 6.792493, 7.0], [4.902059, 8.490616, 10.471381], [2.941235, 8.490616, 8.857187], [4.902059, 8.490616, 7.0], [1.960824, 3.396247, 10.471381], [-0.0, 3.396247, 8.857187], [1.960824, 3.396247, 7.0], [4.902059, 5.09437, 10.471381], [2.941235, 5.09437, 8.857187], [4.902059, 5.09437, 7.0], [-3.921647, 6.792493, 10.471381], [5.882471, 6.792493, 8.857187], [-3.921647, 6.792493, 7.0], [1.960824, 0.0, 10.471381], [0.0, 0.0, 8.857187], [1.960824, 0.0, 7.0], [4.902059, 1.698123, 10.471381], [2.941235, 1.698123, 8.857187], [4.902059, 1.698123, 7.0], [7.843294, 3.396247, 10.471381], [5.882471, 3.396247, 8.857187], [7.843294, 3.396247, 7.0], [7.843295, 0.0, 10.471381], [5.882471, 0.0, 8.857187], [7.843295, 0.0, 7.0], [-0.980412, 1.698123, 10.471381], [8.823706, 1.698123, 8.857187], [-0.980412, 1.698123, 7.0], [8.45496, 1.214999, 16.962889], [9.812453, 2.521248, 15.440604], [8.45496, 1.214999, 13.747381], [6.192471, 3.566247, 16.962889], [7.549964, 4.872495, 15.440604], [6.192471, 3.566247, 13.747381], [5.287475, 0.43125, 16.962889], [6.644969, 1.737498, 15.440604], [5.287475, 0.43125, 13.747381], [3.929982, 5.917495, 16.962889], [5.287475, 7.223743, 15.440604], [3.929982, 5.917495, 13.747381], [3.024987, 2.782498, 16.962889], [4.38248, 4.088746, 15.440604], [3.024987, 2.782498, 13.747381], [-3.76248, 9.836241, 16.962889], [3.477484, 0.953749, 15.440604], [-3.76248, 9.836241, 13.747381], [1.667493, 8.268742, 16.962889], [3.024986, 9.57499, 15.440604], [1.667493, 8.268742, 13.747381], [0.762498, 5.133745, 16.962889], [2.119991, 6.439994, 15.440604], [0.762498, 5.133745, 13.747381], [-0.142498, 1.998749, 16.962889], [1.214995, 3.304997, 15.440604], [-0.142498, 1.998749, 13.747381], [4.834977, 9.052491, 16.962889], [0.31, 0.17, 15.440604], [4.834977, 9.052491, 13.747381], [-1.499991, 7.484993, 16.962889], [-0.142498, 8.791241, 15.440604], [-1.499991, 7.484993, 13.747381], [9.359955, 4.349996, 16.962889], [-1.047493, 5.656244, 15.440604], [9.359955, 4.349996, 13.747381], [7.097466, 6.701244, 16.962889], [-3.309982, 8.007492, 15.440604], [7.097466, 6.701244, 13.747381]]}, "relaxed": {"symbols": ["Se", "W", "Te", "Se", "W", "Te", "Se", "W", "Te", "Se", "W", "Te", "Se", "W", "Te", "Se", "W", "Te", "Se", "W", "Te", "Se", "W", "Te", "Se", "W", "Te", "Se", "W", "Te", "Se", "W", "Te", "Se", "W", "Te", "S", "Mo", "Se", "S", "Mo", "Se", "S", "Mo", "Se", "S", "Mo", "Se", "S", "Mo", "Se", "S", "Mo", "Se", "S", "Mo", "Se", "S", "Mo", "Se", "S", "Mo", "Se", "S", "Mo", "Se", "S", "Mo", "Se", "S", "Mo", "Se", "S", "Mo", "Se"], "cell": [[11.764942, 0.0, 0.0], [-5.882471, 10.18874, 0.0], [0.0, 0.0, 24.227637]], "positions": [[-0.97855, 8.493645, 10.491462], [-2.94015, 8.491061, 8.86628], [-0.980428, 8.490716, 7.000543], [-0.980076, 5.095224, 10.493855], [8.824577, 5.093615, 8.868651], [-0.980518, 5.094358, 7.000767], [1.961259, 6.791226, 10.493966], [0.000348, 6.792546, 8.86824], [1.960947, 6.792371, 7.000811], [4.902288, 8.486169, 10.485843], [2.940341, 8.489845, 8.867207], [4.902262, 8.490856, 7.000121], [1.957963, 3.39696, 10.492159], [-0.000646, 3.39662, 8.86761], [1.960946, 3.396389, 7.000627], [4.904945, 5.091872, 10.492211], [2.94138, 5.094349, 8.869443], [4.90188, 5.094546, 7.00054], [-3.917662, 6.793095, 10.48754], [5.883246, 6.791266, 8.866335], [-3.92155, 6.79246, 7.000227], [1.960318, 0.002967, 10.484365], [-0.000897, 6e-06, 8.867328], [1.96059, -6.6e-05, 7.0], [4.901752, 1.701262, 10.492607], [2.941383, 1.699718, 8.866591], [4.90206, 1.697918, 7.000502], [7.843222, 3.395024, 10.493762], [5.883035, 3.396235, 8.866985], [7.843487, 3.396454, 7.000573], [7.842642, -0.001147, 10.492722], [5.882459, 0.000808, 8.8686], [7.843175, -8.6e-05, 7.000549], [10.779559, 1.697401, 10.489017], [8.822556, 1.697741, 8.866825], [10.784818, 1.697858, 7.00033], [8.454854, 1.213953, 17.227219], [9.812745, 2.521621, 15.711161], [8.456512, 1.217135, 14.023786], [6.191576, 3.566429, 17.226388], [7.549189, 4.871892, 15.711037], [6.190874, 3.566192, 14.022219], [5.288648, 0.430621, 17.226987], [6.645199, 1.737478, 15.710233], [5.28876, 0.427906, 14.024148], [3.929658, 5.918186, 17.227176], [5.285956, 7.224205, 15.713181], [3.926742, 5.919731, 14.025152], [3.025562, 2.783613, 17.226217], [4.382591, 4.089212, 15.710741], [3.027346, 2.781515, 14.024669], [-3.762756, 9.835294, 17.226803], [3.47889, 0.953348, 15.712477], [-3.761096, 9.833111, 14.032879], [1.667613, 8.269014, 17.227334], [3.024054, 9.576115, 15.712252], [1.666956, 8.26953, 14.023991], [0.762828, 5.134177, 17.227637], [2.11928, 6.440736, 15.711724], [0.763616, 5.133902, 14.022388], [-0.143049, 1.998514, 17.226924], [1.216324, 3.305749, 15.712053], [-0.137943, 2.000649, 14.028321], [4.834065, 9.052221, 17.227571], [0.310322, 0.170552, 15.714157], [4.834344, 9.056339, 14.03231], [-1.499609, 7.484603, 17.227498], [-0.142588, 8.790565, 15.711538], [-1.501157, 7.481034, 14.026181], [-2.404274, 4.350295, 17.225342], [-1.047158, 5.655449, 15.711319], [-2.405036, 4.350194, 14.022871], [7.095991, 6.701748, 17.227234], [-3.31026, 8.005952, 15.713587], [7.092885, 6.700847, 14.029719]]}}, "notes_on_the_results": {"warnings": ["One barrier is too near zero for this method to settle the type of alignment."]}, "run_times": ["r²SCAN+rVV10 relaxation of a free sheet in VASP, on 9×9 k-points (3 atoms): 325 s on 16 vCPUs (Intel Xeon).", "r²SCAN and HSE06 bands of a free sheet in VASP, on 18×18 k-points, 2 runs (3 atoms): 241 to 279 s each on 16 vCPUs (Intel Xeon).", "r²SCAN bands of a free sheet with spin–orbit coupling in VASP, on 36×36 k-points, 2 runs (3 atoms): 333 to 435 s each on 16 vCPUs (AMD EPYC, Intel Xeon).", "r²SCAN+rVV10 relaxation of a free sheet in VASP, on 10×10 k-points (3 atoms): 259 s on 16 vCPUs (AMD EPYC).", "r²SCAN+rVV10 search for the stack's spacing in VASP, on 2×2 k-points (75 atoms): 1,169 s on 60 vCPUs (AMD EPYC).", "r²SCAN+rVV10 relaxation of the stack in VASP, on 2×2 k-points (75 atoms): 4,701 s on 60 vCPUs (AMD EPYC).", "r²SCAN+rVV10 energy and dipole of the stack in VASP, on 2×2 k-points (75 atoms): 1,083 s on 60 vCPUs (AMD EPYC).", "r²SCAN+rVV10 energy and dipole of the stack's lower sheet in VASP, on 2×2 k-points (36 atoms): 2,878 s on 60 vCPUs (AMD EPYC).", "r²SCAN+rVV10 energy and dipole of the stack's upper sheet in VASP, on 2×2 k-points (39 atoms): 238 s on 60 vCPUs (Intel Xeon)."]}